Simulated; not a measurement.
{"formula": "Ca4Pt3Cu", "space_group": "Pmm2", "property": "relaxed structure and formation energy", "method": {"name": "r²SCAN", "program": "our DFT code", "known_error": "On alloys and other crystals with few anions or none in our tests, it missed measured formation enthalpies by 0.05 eV per atom and volumes by 1.5% on average. Its competing phases and elements may have used any of our builds. Put on one zero, their energies agreed within 0.13 meV per atom in nine of ten, but about one magnetic run in fifty ended in another state."}, "notes": ["A learned potential took the relaxation's first steps, and DFT finished it. No distortion of lower symmetry was looked for, except any that an order of spins or orbitals brings, so the crystal may be unstable against one.", "The values with spin–orbit coupling rest on a further run, with no atom moved. All the others leave it out. In our tests on six compounds, our DFT code and VASP differed by 0.01 eV per atom on average in the coupling's effect on the formation energy.", "The hull is built from a list of measured and predicted phases of these elements, in the same method. Most of those were relaxed by a learned potential and then loosely by DFT, which in a few left the potential's cell as it was.", "In our tests the cohesive energies of 22 transition metals missed by 0.4 eV per atom on average, and a compound carries its elements' errors in proportion.", "The states at the Fermi level are averaged over about 0.1 eV.", "A label such as Ca1 counts that element's sites, in the structure's order.", "The formation energy is relative to fcc Ca, fcc Pt and fcc Cu.", "Our list of phases has no other structure of this formula, so none was compared."], "structure": {"cell": {"a": 3.988, "b": 4.303, "c": 10.702}, "sites": [["Ca", "1a", 0, 0, 0], ["Ca", "1b", 0, 0.5, 0.2907], ["Ca", "1c", 0.5, 0, 0.502], ["Ca", "1d", 0.5, 0.5, 0.7776], ["Pt", "1a", 0, 0, 0.7247], ["Pt", "1b", 0, 0.5, 0.5636], ["Pt", "1c", 0.5, 0, 0.2059], ["Cu", "1d", 0.5, 0.5, 0.0821]], "relaxed_in": "r²SCAN", "before_relaxation": {"source": "a calculated one from the Alexandria database", "space_group": "Pmm2", "cell": {"a": 4.011, "b": 4.348, "c": 10.766}, "sites": [["Ca", "1a", 0, 0, 0], ["Ca", "1b", 0, 0.5, 0.2896], ["Ca", "1c", 0.5, 0, 0.5017], ["Ca", "1d", 0.5, 0.5, 0.7772], ["Pt", "1a", 0, 0, 0.7251], ["Pt", "1b", 0, 0.5, 0.5627], ["Pt", "1c", 0.5, 0, 0.2067], ["Cu", "1d", 0.5, 0.5, 0.079]]}}, "values": {"formation_energy_eV_per_atom": -0.791, "energy_above_hull_meV_per_atom": 39, "cohesive_energy_eV_per_atom": 4.45, "band_gap_eV": 0.0, "states_at_fermi_level_per_eV_per_atom": 0.27, "unenhanced_sommerfeld_coefficient_mJ_per_K2_per_mol_of_atoms": 0.63, "density_g_per_cm3": 7.32, "volume_Å3_per_atom": 22.96, "magnetic_order": "none", "formation_energy_with_spin_orbit_eV_per_atom": -0.748, "band_gap_with_spin_orbit_eV": 0.0, "states_at_fermi_level_with_spin_orbit_per_eV_per_atom": 0.28, "dimensions_of_bonding": 3, "is_polar": true, "nearest_neighbours_Å": {"Pt–Cu": 2.53, "Pt–Pt": 2.76, "Ca–Pt": 2.92}, "neighbours": {"Ca1": "3 Pt (1 at 2.95 and 2 at 2.97 Å), 4 Cu at 3.06 Å and 6 Ca at 3.78 Å", "Ca2": "5 Pt (1 at 2.92 and 4 at 3.07 Å), 2 Cu at 2.99 Å and 6 Ca (4 at 3.70 and 2 at 3.78 Å)", "Ca3": "7 Pt (4 at 3.01, 2 at 3.11 and 1 at 3.17 Å) and 6 Ca (2 at 3.65 and 4 at 3.70 Å)", "Ca4": "6 Pt (4 at 2.99 and 2 at 3.04 Å), 1 Cu at 3.26 Å and 6 Ca (2 at 3.65 and 4 at 3.78 Å)", "Pt1 and Pt2": "2 Pt at 2.76 Å and 7 Ca at 2.92 to 3.11 Å", "Pt3": "2 Cu at 2.53 Å (117° apart) and 7 Ca (2 at 2.97, 4 at 3.07 and 1 at 3.17 Å)", "Cu": "2 Pt at 2.53 Å (117° apart) and 7 Ca (2 at 2.99, 4 at 3.06 and 1 at 3.26 Å)"}, "shortest_distances_of_other_pairs_Å": {"Cu–Cu": 3.99}, "lowest_mixture_of_other_formulas": [{"formula": "Ca3Pt2", "space_group": "R-3", "share_of_atoms": 0.625, "formation_energy_eV_per_atom": -0.911, "structure_is_from": "the Materials Project"}, {"formula": "CaPtCu", "space_group": "Imma", "share_of_atoms": 0.375, "formation_energy_eV_per_atom": -0.696, "structure_is_from": "Alexandria"}], "energy_above_that_mixture_meV_per_atom": 39}, "notes_on_the_results": {"notes": ["No lower state came from starting with parallel spins."]}, "run_times": {"relaxation_and_ground_state": ["The learned potential PET-MAD, first guess at the structure, which DFT may not use (8 atoms): 13 s on 4 vCPUs (AMD EPYC).", "Our DFT code, r²SCAN single point, 5 runs (8 atoms): from 15 s (192 k-points, light settings) to 35 s (486 k-points) on 4 vCPUs (AMD EPYC), summing to 2.1 min.", "Our DFT code, r²SCAN relaxation (8 atoms, 210 k-points, 5 steps): 21 s on 16 vCPUs (AMD EPYC).", "Our DFT code, r²SCAN single point with band energies (8 atoms, 240 k-points, bands at 240 k-points): 16 s on 16 vCPUs (AMD EPYC).", "Our DFT code, r²SCAN single point with density of states (8 atoms, 120 k-points, 960-point k-mesh for the density of states): 16 s on 16 vCPUs (AMD EPYC).", "Our DFT code, r²SCAN+SOC single point with density of states (8 atoms, 120 k-points, 960-point k-mesh for the density of states): 45 s on 16 vCPUs (AMD EPYC).", "Together these used 35 vCPU-minutes."]}}